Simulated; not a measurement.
{"material": "amorphous Hf₆₁Zr₂₁La₁₈ oxide", "nominal_atomic_percent": {"Hf": 20.96, "La": 6.19, "O": 65.64, "Zr": 7.22}, "how_its_cells_were_made": "The learned potential PET-MAD-S 1.6 cooled 6 melts of about 99 atoms (starting temperature 4300 to 4500 K) at 94 to 99 K/ps, with its pressure corrected to DFT's, to 45% of their starting temperature, and then to 300 K in a few ps. VASP, in r²SCAN+rVV10 without spin, then relaxed each glass's atoms and volume at 0 K. Springs kept the hot anions from pairing. So fast a quench leaves more disorder than a real glass has, and the composition may really crystallise or unmix.", "cell": "Number 6 of 6. One cell's values scatter about the glass's.", "atoms_in_the_cell": {"Hf": 20, "La": 6, "O": 63, "Zr": 7}, "structure": {"method": "A learned potential's quench, last relaxed in r²SCAN+rVV10 by our DFT code.", "cubic_cell_side_angstrom": 10.781, "positions_angstrom": {"Hf": [[3.96, 8.52, 1.76], [5.74, 5.03, 2.15], [8.72, 8.07, 10.44], [6.62, 10.56, 10.74], [3.55, 0.55, 9.02], [0.7, 3.86, 4.75], [7.15, 8.44, 4.86], [1.07, 1.95, 7.33], [3.94, 8.87, 5.89], [9.19, 0.78, 5.59], [9.57, 5.81, 2.03], [1.11, 7.16, 10.17], [7.25, 5.62, 9.49], [9.43, 9.47, 2.6], [3.85, 1.62, 1.51], [6.6, 10.36, 7.47], [1.38, 10.33, 0.41], [10.29, 4.23, 9.64], [2.66, 5.58, 2.59], [5.47, 5.52, 5.84]], "La": [[9.66, 0.32, 9.14], [4.47, 7.58, 9.13], [6.56, 2.82, 7.83], [5.86, 0.42, 3.77], [1.78, 0.01, 3.94], [9.08, 5.86, 6.66]], "O": [[7.24, 4.15, 5.9], [1.99, 5.49, 4.68], [9.69, 8.09, 4.19], [4.57, 6.55, 1.51], [3.91, 6.78, 6.47], [3.9, 2.36, 10.27], [2.74, 7.53, 3.09], [3.72, 10.77, 5.33], [2.16, 5.81, 0.56], [8.51, 4.29, 8.61], [10.76, 0.39, 6.83], [6.49, 3.14, 2.8], [1.76, 2.08, 5.26], [3.42, 5.17, 8.79], [7.7, 5.3, 2.66], [9.43, 3.96, 0.71], [7.23, 6.56, 5.37], [7.6, 9.55, 9.1], [4.66, 3.79, 6.36], [0.67, 5.57, 8.8], [8.58, 6.98, 8.64], [0.69, 9.47, 2.15], [2.52, 8.43, 0.31], [10.51, 0.81, 0.5], [4.83, 5.34, 3.92], [4.03, 9.63, 7.92], [5.21, 8.66, 4.24], [10.11, 0.13, 3.94], [7.84, 1.55, 10.31], [9.85, 2.76, 5.47], [0.63, 6.32, 2.57], [10.48, 2.53, 8.62], [5.68, 0.61, 9.07], [1.83, 1.24, 1.79], [8.07, 1.09, 7.48], [1.1, 3.37, 10.68], [2.0, 8.77, 5.26], [0.41, 6.7, 6.28], [5.96, 8.64, 6.62], [3.07, 1.9, 7.59], [1.21, 4.01, 6.79], [9.78, 4.94, 4.16], [6.0, 5.72, 8.03], [6.56, 4.27, 0.18], [3.85, 10.39, 2.54], [2.22, 7.5, 8.53], [7.62, 1.63, 4.66], [7.51, 9.62, 3.25], [8.4, 9.88, 0.71], [8.02, 9.87, 5.97], [1.49, 0.42, 9.15], [10.73, 8.89, 10.16], [9.02, 7.66, 1.69], [6.98, 7.09, 10.73], [3.35, 0.06, 0.15], [4.02, 2.05, 3.6], [5.31, 9.07, 0.28], [9.11, 2.44, 2.53], [1.24, 3.69, 2.81], [10.01, 6.25, 10.74], [3.87, 3.96, 1.56], [5.61, 1.16, 6.41], [5.91, 1.11, 1.35]], "Zr": [[3.87, 2.09, 5.63], [2.97, 4.14, 10.39], [0.83, 7.38, 4.39], [7.61, 2.73, 1.09], [2.09, 5.85, 7.19], [8.13, 3.52, 4.17], [0.15, 2.48, 1.53]]}}, "density": {"method": "The volume that VASP's r²SCAN+rVV10 gave after the learned potential's quench.", "known_error": "It was 4% from the measured density (root mean square) in 45 oxide glasses and dense films.", "g_per_cm3": 8.02}, "thermal_conductivity": {"method": "Calculated by the harmonic theory of Allen and Feldman, in r²SCAN+rVV10 without spin, by our plane-wave PAW DFT code. That relaxed the cell's atoms again at its volume, to 0.003 eV/Å, and found its force constants by perturbation theory, at 500 eV and Γ. They were interpolated to 4×4×4 wavevectors, with the long-ranged forces of the Born charges. A mode's diffusivity sums its couplings to the others by the heat flux, and we gave that sum's delta function a Gaussian's standard deviation of 1.1 meV, which is four spacings of the lower half of the modes. The modes have Bose–Einstein statistics, and the structure is frozen at every temperature. Anharmonicity, the long free paths of sound waves, any electrons' heat and a film's interfaces are left out.", "known_error": "It usually reads low, and it failed its check on films. For about 55 bulk oxide glasses at room temperature, it gave a median 0.8 of the measured value, and 0.65 to 1.1 for eight in ten. About a quarter of those were measured as diffusivities, which we multiplied by our own heat capacities. For 19 oxide and nitride films the median was 0.8 too, but that range was 0.5 to 1.6, and it predicted the changes between one laboratory's films no better than assuming none. In–Zn and In–Ga–Zn oxides read 0.45 to 0.75, and no oxide of Hf or Zr could be checked. Other temperatures are nearly unchecked, and the cold values can be much lower still, as Si₃N₄'s was at 100 K.", "at_300_k_w_per_m_k": 0.817, "along_x_y_and_z_at_300_k_w_per_m_k": [0.825, 0.792, 0.834], "by_temperature_w_per_m_k": {"100 K": 0.405, "150 K": 0.561, "200 K": 0.677, "250 K": 0.759, "300 K": 0.817, "400 K": 0.888, "500 K": 0.927, "600 K": 0.951}}, "dielectric_response": {"method": "Perturbation theory in r²SCAN+rVV10 by our DFT code, on a shifted 2×2×2 mesh, with the ions' part from the harmonic modes at Γ. One soft mode can dominate that part in a cell.", "known_error": "These weren't themselves checked against measurements. In 356 oxide cells both constants were a median 2% above those of a method in VASP, whose static constant erred by about 25% against measured oxides. That one was 1.6 to 1.8 times too high for five of nine films with much La or Zr, and only 0.4 to 0.6 of the four highest measured constants, those of Nb₂O₅, SrTa₂O₆, LaLuO₃ and a bismuth borate.", "electronic_dielectric_constant": 4.45, "static_dielectric_constant": 25.7, "mean_born_charges_e": {"Hf": 5.0, "La": 4.26, "O": -2.56, "Zr": 5.07}}, "run_times": ["r²SCAN+rVV10 relaxation, perturbation theory with a field and Allen–Feldman sums in our DFT code (96 atoms): 676 s on 16 vCPUs (AMD EPYC)."]}